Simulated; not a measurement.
{"formula": "Pb2ZrTiO6", "space_group": "R3m", "property": "a dopant's or impurity's charge states, levels and formation energy", "of": {"defect": "Bi on Pb's site", "site": ["Pb", "3a", 0, 0, 0]}, "series": ["Guests on Pb's site in Pb2ZrTiO6 (R3m)", "Bi on Pb's site in different crystals"], "results": {"r²SCAN": {"method": {"name": "r²SCAN supercell at one k-point, searched from several starting structures in PBEsol, corrected for its size, and set against HSE06's band edges, with the energies of the states that are stable or nearly so from a larger supercell of 130 atoms", "program": "VASP 6.6.1 for the supercells and the alignment of the band edges, and our DFT code for the host's permittivities, gap in HSE06 and competing phases, with our own scripts for the search, the relaxations and the size correction", "known_error": "As it's run here, 16 levels of single donors were 0.12 eV from measured ones on average, or 39% of their mean depth. It gave no value for 4 more, which may be the harder ones. The tests of the method as it's run here weren't blind: the calculation, and our rules for which values count, were refined after results on those cases had been seen, though nothing was fitted to them. With earlier builds and no larger supercell, a blind test missed our pass mark on 20 donors, whose depths were 0.15 eV from measured ones on average (75% of the mean depth). Formation energies were checked only for 8 interstitial 3d metals in Si, and were 0.43 eV (16%) from measured ones on average, and mostly too low.", "formation_energies": "They are VASP's, all raised by 0.01 eV, which is our DFT code's difference from it on single points at a charge of +1, each with its own elements. That is because VASP's PAW files here are lighter."}, "values": {"host_band_gap_in_HSE06_eV": 3.88, "stable_charges": null, "transition_levels": [{"charges": "+3/+1", "above_valence_band_eV": null, "below_conduction_band_eV": null}, {"charges": "+1/0", "rests_on": "the carrier's orbital in the distorted cell without it, which avoids self-interaction", "above_valence_band_eV": 3.31, "below_conduction_band_eV": 0.57, "kind": "electron localised at the defect"}, {"charges": "0/-1", "rests_on": "the carrier's orbital in the distorted cell without it, which avoids self-interaction", "above_valence_band_eV": 3.51, "below_conduction_band_eV": 0.37}], "formation_energy_with_fermi_level_at_valence_band_top_eV": {"+3": null, "+1": -1.89, "0": 1.42, "-1": 4.93}, "formation_energy_with_fermi_level_in_mid_gap_eV": 0.05, "growth_for_these_energies": {"favours_the_defect": "most", "chemical_potentials_from_elements_at_0_K_eV": {"Bi": 0.0, "Pb": -0.34}, "in_equilibrium_with": ["the phases into which the crystal would decompose, in its place", "elemental Bi", "solid PbO from the Materials Project", "solid Bi₁₂TiO₂₀ from the Materials Project", "solid PbTiO₃ from the Materials Project"]}, "unpaired_electrons": {"+3": 0, "+1": 0, "0": 1, "-1": 0}, "capture_of_a_carrier": {"charge_before": 0, "captures": "hole", "zero_phonon_line_eV": 3.31, "relaxation_energy_eV": 0.76, "mean_phonon_energy_meV": 77, "huang_rhys_factor": null, "classical_barrier_to_nonradiative_capture_eV": 2.15, "emission_peak_if_radiative_eV": 2.55, "emission_width_at_300_K_eV": 0.6}}, "bader_charges": {"method": "Bader's partition of r²SCAN's density in our DFT code, on VASP's structures and spins, in units of e. They are usually much smaller than formal charges.", "by_the_cell's_charge": {"+3": {"guest": 1.98, "atom_that_it_replaces": 1.39, "nearest_neighbours": [{"element": "O", "count": 6, "mean_charge": -1.19, "in_the_perfect_crystal": -1.3}]}, "+1": {"guest": 1.94, "atom_that_it_replaces": 1.39, "nearest_neighbours": [{"element": "O", "count": 5, "mean_charge": -1.3, "in_the_perfect_crystal": -1.3}]}, "−1": {"guest": 0.95, "atom_that_it_replaces": 1.39, "nearest_neighbours": [{"element": "O", "count": 3, "mean_charge": -1.3, "in_the_perfect_crystal": -1.3}]}}}, "second_code": {"method": "Our DFT code repeated the stable states in r²SCAN as single points on VASP's structures and spins, with its own PAW files and its own energies of the elements. It then searched each for a lower electronic state, with the spin free and the atoms held. The structures, the band edges, any change in a larger supercell and any hydrogen-like estimate are taken from the first calculation, so those aren't checked. For a localised carrier only the closed shell at its structure was repeated, since its energy is taken from that.", "levels_above_valence_band": {"(+1/0)": {"VASP_eV": 3.31, "dft_eV": 3.33, "difference_as_percent_of_the_gap": 0.5}, "(0/−1)": {"VASP_eV": 3.51, "dft_eV": 3.51, "difference_as_percent_of_the_gap": 0.0}}, "formation_energy_from_the_elements_in_mid_gap": {"VASP_eV": 0.38, "dft_eV": 0.39, "difference_as_percent": 1.8}, "search_by_charge": {"+3": "It found no state more than 0.05 eV lower.", "+1": "It found no state more than 0.05 eV lower.", "−1": "It found no state more than 0.05 eV lower."}}}, "HSE06": {"method": {"name": "HSE06 supercell at one k-point, with the atoms relaxed from where r²SCAN left them after a search in PBEsol, and corrected for its size, with r²SCAN's changes of energy in a larger supercell of 130 atoms", "program": "Our DFT code, after the semilocal runs in VASP 6.6.1, with our own scripts for the search, the relaxations and the size correction", "known_error": "As it's run here, 19 levels of single donors were 0.10 eV from measured ones on average, or 32% of their mean depth. It gave no value for 1 more, which may be the harder ones. The tests of the method as it's run here weren't blind: the calculation, and our rules for which values count, were refined after results on those cases had been seen, though nothing was fitted to them. With an earlier build of VASP, no larger supercell and the atoms held, a blind test missed our pass mark on 20 donors, whose depths were 0.13 eV from measured ones on average (59% of the mean depth)."}, "values": {"host_band_gap_eV": 3.92, "stable_charges": null, "transition_levels": [{"charges": "+1/0", "above_valence_band_eV": null, "below_conduction_band_eV": null}, {"charges": "0/-1", "above_valence_band_eV": null, "below_conduction_band_eV": null}]}}, "DD-RSH-CAM": {"method": {"name": "DD-RSH-CAM supercell at one k-point, with the atoms relaxed from where r²SCAN left them after a search in PBEsol, and corrected for its size, with r²SCAN's changes of energy in a larger supercell of 130 atoms", "program": "Our DFT code, after the semilocal runs in VASP 6.6.1, with our own scripts for the search, the relaxations and the size correction", "known_error": "As it's run here, 20 levels of single donors were 0.15 eV from measured ones on average, or 50% of their mean depth, and mostly too deep. The tests of the method as it's run here weren't blind: the calculation, and our rules for which values count, were refined after results on those cases had been seen, though nothing was fitted to them. With an earlier build of VASP, no larger supercell and the atoms held, a blind test missed our pass mark on 17 donors, whose depths were 0.19 eV from measured ones on average (79% of the mean depth)."}, "values": {"host_band_gap_eV": 4.42, "stable_charges": null, "transition_levels": [{"charges": "+1/0", "above_valence_band_eV": null, "below_conduction_band_eV": null}]}}}, "agreement": "This defect has settled charges or levels only in r²SCAN, so no other functional confirms them.", "formation_energy_from_the_elements_in_mid_gap": {"about": "The guest comes from its element at 0 K, and any atom that it replaces returns to its own, so no compound limits their chemical potentials. The Fermi level is in the middle of HSE06's gap, and each method has its own lowest charge there. The elements have r²SCAN's structures and magnetic orders in each method, but for weak moments and moves worth under 0.05 eV, and any change that r²SCAN found in a larger supercell is added in each. Unless it's noted otherwise, the r²SCAN and rev-vdW-DF2 values are VASP's, shifted by our DFT code's difference from it on single points in r²SCAN. The HSE06 value comes from the same code and supercells as its levels, with no dispersion forces. The rev-vdW-DF2 value comes from single points in VASP on r²SCAN's structures and spins, at each charge within 0.5 eV of the lowest in r²SCAN. HSE06's and rev-vdW-DF2's formation energies haven't been checked against measurements.", "r²SCAN": {"program": "VASP, shifted towards our DFT code", "charge": 1, "energy_eV": 0.39}, "HSE06": {"program": "our DFT code", "charge": 1, "energy_eV": 0.26, "by_charge_with_fermi_level_at_valence_band_top_eV": {"+1": -1.7}}, "rev-vdW-DF2": {"program": "VASP, shifted towards our DFT code", "charge": 1, "energy_eV": 0.36}, "agreement": {"on_the_sign": "they agree", "spread_eV": 0.13, "spread_as_percent_of_the_mean_size": 39}}, "explaining_quantities": {"about": "These are for the first supercell, and the charges that came out stable, except those whose energy is only an estimate. Each functional relaxes from the last one's structure, and stops once it's predicted to gain under 8 meV more (16 in r²SCAN, after its first step), so distances may be a few hundredths of an Å off its own minimum, or still the last one's. One k-point can split bonds that should be equal, by as much as 6% for a soft centre in a narrow gap, and so a splitting of that size doesn't show a real distortion. A guest's move off its site may be false too. Orbitals are Kohn–Sham ones at the supercell's one k-point, which misses the band edges, and count from that functional's own valence-band top with no correction for the cell's charge, so they aren't transition levels. The nearest atoms needn't all be bonded.", "host_band_edges_on_r²SCAN's_structure_with_the_mean_potentials_aligned": {"r²SCAN": {"valence_band_top_eV": 0.0, "conduction_band_bottom_eV": 2.99}, "HSE06": {"valence_band_top_eV": -0.43, "conduction_band_bottom_eV": 3.45}}, "host_static_permittivity_in_r²SCAN_principal_values": [30.0, 177.4, 177.4], "r²SCAN": {"moments_and_shares": "within VASP's atomic spheres", "nearest_atoms_of_the_replaced_atom_Å": {"O": [2.47, 2.47, 2.47, 2.91, 2.91, 2.91, 2.92, 2.92, 2.93]}, "by_charge": {"+3": {"is_settled": false, "nearest_atoms_Å": {"O": [2.2, 2.27, 2.4, 2.41, 2.44, 2.62, 3.04, 3.15, 3.19]}, "guest_off_its_site_Å": 0.26, "largest_move_of_a_host_atom_Å": 1.44, "the_cell's_moment_μB": 0, "highest_filled_orbital": {"eV": -0.25, "percent_on_the_guest": 1}, "lowest_empty_orbital": {"eV": 2.94, "percent_on_the_guest": 1}}, "+1": {"is_settled": false, "nearest_atoms_Å": {"O": [2.17, 2.21, 2.4, 2.48, 2.59, 2.82, 3.01, 3.23], "Ti": [3.16]}, "guest_off_its_site_Å": 0.35, "largest_move_of_a_host_atom_Å": 0.24, "the_cell's_moment_μB": 0, "highest_filled_orbital": {"eV": -0.31, "percent_on_the_guest": 0}, "lowest_empty_orbital": {"eV": 3.07, "percent_on_the_guest": 1}}, "0": {"is_settled": false, "nearest_atoms_Å": {"O": [2.23, 2.26, 2.29, 2.34, 2.74, 2.89, 3.09, 3.18], "Ti": [3.27]}, "guest_off_its_site_Å": 0.43, "largest_move_of_a_host_atom_Å": 0.3, "percent_of_the_trapped_carrier_on_the_guest": 2}, "-1": {"is_settled": false, "nearest_atoms_Å": {"O": [2.27, 2.47, 2.47, 2.93, 3.01, 3.04, 3.15, 3.21], "Zr": [3.06]}, "guest_off_its_site_Å": 0.27, "largest_move_of_a_host_atom_Å": 0.68, "the_cell's_moment_μB": 0, "highest_filled_orbital": {"eV": 2.23, "percent_on_the_guest": 51}, "lowest_empty_orbital": {"eV": 3.04, "percent_on_the_guest": 0}}}}, "HSE06": {"moments_and_shares": "Hirshfeld's and Voronoi's, in our DFT code", "nearest_atoms_of_the_replaced_atom_Å": {"O": [2.42, 2.43, 2.43, 2.92, 2.92, 2.92, 2.93, 2.93, 2.93]}, "by_charge": {"+3": {"is_settled": false, "nearest_atoms_Å": {"O": [2.16, 2.23, 2.35, 2.42, 2.5, 2.68, 3.06, 3.13], "Ti": [3.16]}, "guest_off_its_site_Å": 0.26, "largest_move_of_a_host_atom_Å": 1.44, "the_cell's_moment_μB": 0, "highest_filled_orbital": {"eV": -0.28, "percent_on_the_guest": 0}, "lowest_empty_orbital": {"eV": 3.93, "percent_on_the_guest": 1}}, "+1": {"is_settled": false, "nearest_atoms_Å": {"O": [2.16, 2.19, 2.36, 2.53, 2.65, 2.85, 3.02, 3.2], "Ti": [3.16]}, "guest_off_its_site_Å": 0.31, "largest_move_of_a_host_atom_Å": 0.25, "the_cell's_moment_μB": 0, "highest_filled_orbital": {"eV": -0.32, "percent_on_the_guest": 0}, "lowest_empty_orbital": {"eV": 4.06, "percent_on_the_guest": 0}}, "0": {"is_settled": false, "nearest_atoms_Å": {"O": [2.2, 2.22, 2.29, 2.35, 2.7, 2.92, 3.08, 3.24], "Ti": [3.25]}, "guest_off_its_site_Å": 0.43, "largest_move_of_a_host_atom_Å": 0.3, "the_cell's_moment_μB": 1, "moment_on_the_guest_μB": 0.02, "highest_filled_orbital": {"eV": 2.31, "percent_on_the_guest": 1}, "lowest_empty_orbital": {"eV": 4.08, "percent_on_the_guest": 0}}, "-1": {"is_settled": false, "nearest_atoms_Å": {"O": [2.24, 2.45, 2.49, 2.97, 3.0, 3.03, 3.17, 3.25], "Zr": [3.04]}, "guest_off_its_site_Å": 0.28, "largest_move_of_a_host_atom_Å": 0.7, "the_cell's_moment_μB": 0, "highest_filled_orbital": {"eV": 2.36, "percent_on_the_guest": 43}, "lowest_empty_orbital": {"eV": 3.98, "percent_on_the_guest": 1}}}}, "DD-RSH-CAM": {"moments_and_shares": "Hirshfeld's and Voronoi's, in our DFT code", "nearest_atoms_of_the_replaced_atom_Å": {"O": [2.4, 2.41, 2.41, 2.93, 2.93, 2.93, 2.94, 2.94, 2.94]}, "by_charge": {"+3": {"is_settled": false, "nearest_atoms_Å": {"O": [2.14, 2.21, 2.31, 2.43, 2.56, 2.73, 3.05, 3.12], "Ti": [3.15]}, "guest_off_its_site_Å": 0.25, "largest_move_of_a_host_atom_Å": 1.44, "the_cell's_moment_μB": 0, "highest_filled_orbital": {"eV": -0.28, "percent_on_the_guest": 0}, "lowest_empty_orbital": {"eV": 4.5, "percent_on_the_guest": 2}}, "+1": {"is_settled": false, "nearest_atoms_Å": {"O": [2.14, 2.17, 2.33, 2.56, 2.69, 2.86, 3.02, 3.18], "Ti": [3.15]}, "guest_off_its_site_Å": 0.3, "largest_move_of_a_host_atom_Å": 0.25, "the_cell's_moment_μB": 0, "highest_filled_orbital": {"eV": -0.3, "percent_on_the_guest": 0}, "lowest_empty_orbital": {"eV": 4.72, "percent_on_the_guest": 0}}, "0": {"is_settled": false, "nearest_atoms_Å": {"O": [2.17, 2.2, 2.27, 2.34, 2.7, 2.95, 3.07, 3.24], "Ti": [3.24]}, "guest_off_its_site_Å": 0.47, "largest_move_of_a_host_atom_Å": 0.29, "the_cell's_moment_μB": 1, "moment_on_the_guest_μB": 0.01, "highest_filled_orbital": {"eV": 1.52, "percent_on_the_guest": 1}, "lowest_empty_orbital": {"eV": 4.75, "percent_on_the_guest": 0}}}}}, "structure": {"host": {"relaxed_in": "r²SCAN", "relaxed_by": "our DFT code", "cell": {"a": 5.734, "c": 14.243}, "sites": [["Pb", "3a", 0, 0, 0], ["Pb", "3a", 0, 0, 0.4975], ["Zr", "3a", 0, 0, 0.7297], ["Ti", "3a", 0, 0, 0.2297], ["O", "9b", 0.1667, 0.8333, 0.2936], ["O", "9b", 0.1768, 0.8232, 0.7988]], "starting_structure": "a calculated one from the Materials Project"}, "defect_in_r²SCAN": {"supercell_vectors_Å": [[5.734, -6.621, -4.748], [-2.867, 8.276, -4.748], [5.734, 6.621, 4.748]], "the_16_nearest_atoms_from_the_guest_by_charge_Å": {"+3, not settled": [["O", 1.14, 0.92, 1.65], ["O", -0.07, -1.45, 1.75], ["O", -0.17, 2.38, -0.32], ["O", -1.48, 0.83, 1.71], ["O", 2.33, 0.24, -0.68], ["O", 1.13, -2.27, -0.67], ["O", -1.69, -2.44, -0.64], ["O", -1.6, 2.64, -0.62], ["O", -3.12, 0.09, -0.65], ["Ti", -0.28, 0.07, 3.18], ["Zr", -0.31, -3.26, 0.71], ["O", 1.24, -0.89, -3.01], ["Zr", 2.89, 1.7, 0.82], ["Ti", 2.68, -1.59, -1.6], ["O", -1.7, -0.86, -2.95], ["O", -0.26, 1.91, -2.99]], "+1, not settled": [["O", 1.09, 0.84, 1.67], ["O", -0.17, -1.45, 1.67], ["O", -1.55, 0.8, 1.65], ["O", 2.38, 0.1, -0.68], ["O", 1.05, -2.27, -0.7], ["O", 1.07, 2.52, -0.65], ["O", -1.76, -2.36, -0.63], ["Ti", -0.3, 0.09, 3.14], ["O", -1.77, 2.6, -0.71], ["Zr", 2.71, 1.77, 0.73], ["O", -3.24, 0.11, -0.72], ["O", 1.16, -0.83, -3.03], ["Zr", -0.3, -3.28, 0.72], ["Ti", 2.63, -1.56, -1.64], ["O", -0.28, 1.83, -3.0], ["O", -1.85, -0.81, -2.99]], "0, not settled": [["O", 0.94, 0.95, 1.78], ["O", -0.34, -1.34, 1.78], ["O", 2.22, 0.23, -0.53], ["O", 0.83, -2.11, -0.56], ["O", -1.72, 0.94, 1.91], ["O", 0.98, 2.66, -0.55], ["O", -1.94, -2.35, -0.5], ["O", 1.08, -0.7, -2.91], ["Ti", -0.42, 0.17, 3.23], ["Zr", 2.58, 1.86, 0.85], ["Zr", -0.41, -3.2, 0.84], ["O", -1.88, 2.71, -0.6], ["Ti", 2.54, -1.53, -1.57], ["O", -3.35, 0.18, -0.6], ["O", -0.39, 1.92, -2.88], ["O", -1.92, -0.74, -2.85]], "-1, not settled": [["O", -1.09, 0.78, 1.82], ["O", 1.55, 0.67, 1.8], ["O", -2.42, 0.06, -0.51], ["O", 1.8, -2.28, -0.39], ["O", 0.39, -1.71, 2.45], ["O", -1.34, -2.64, -0.67], ["Zr", 0.14, -2.95, 0.81], ["O", -1.31, 2.81, -0.56], ["O", -1.23, -0.85, -2.84], ["O", 1.65, 2.82, -0.51], ["Zr", -2.66, 1.82, 0.84], ["Ti", 0.2, 0.12, 3.34], ["O", 3.28, 0.21, -0.62], ["O", 1.76, -0.73, -2.76], ["O", 0.1, 1.93, -2.85], ["Ti", -2.69, -1.5, -1.55]]}}}, "notes": {"on all the methods": ["Charges from +3 to −1 were calculated, in a supercell of 60 atoms whose images lie 10.0 Å apart. There, at one mean-value k-point, away from Γ, VASP relaxed 87 defect structures with PBEsol, and then, with r²SCAN, the best at each charge that the defect held. A relaxation stops, often at its first step in the second functional, once it is predicted to gain under 4 meV more in the first or 8 meV in the second (16 after its first step), and that gain is counted. One that runs out of steps may have up to 50 meV left. The size correction (after Kumagai and Oba) uses a static permittivity of 30 to 177 by axis. Of the structures in PBEsol, 36 began from random distortions on the reported site, at charges of +3, +1 and −1, and 17 of these came to no usable end. Where PBEsol left other forms near the best there, the lowest few were relaxed in r²SCAN too. Last, one in PBEsol began from the best structure of a nearby charge. That stage, with its finds carried to nearby charges, lowered the first supercell's own state by 0.15 eV at −1. Since the first supercell's size can decide between close structures, four more of them, at charges of +1 and −1, were relaxed in r²SCAN in a larger one too. No clearly lower state came of that. Each of two sites of Pb had its own search through the charges. The numbers here are for the site Pb1, on which the defect costs least in r²SCAN, to within 0.05 eV, at a charge of 0.", "Spin–orbit coupling is left out, and could move a level in the 6p shell of Bi by half an eV or more, though hardly one in its 6s shell. At a charge of +3 the search's last stage found a form 0.6 eV lower in PBEsol. It isn't counted, since it moved atoms too far out for this cell, may have distorted the crystal as a whole, or didn't settle in r²SCAN, so such a state isn't ruled out, and the energy and levels at that charge may be off by as much.", "The levels on the other site are only for information, and are from r²SCAN's energies in the first supercell, counted from HSE06's valence-band top. On Pb2 it costs as much in mid-gap, and has (+3/+1) unsettled at 0.13 eV; (+1/0) at 3.39 eV; (0/−1) at 3.40 eV. So a lower state on another site may have been missed.", "Only the nearest neighbours are listed, so longer bonds may be left out.", "An element's sites are numbered in the order in which the structure lists them.", "Every value leaves out spin–orbit coupling, which in r²SCAN narrows the host's gap by 0.03 eV (1%).", "The host was relaxed with its symmetry kept. On a coarser k-mesh that both codes took, VASP's gap with the supercell's PAW files differs from our DFT code's in HSE06 by −0.056 eV (−1.4%), and in DD-RSH-CAM by +0.013 eV (+0.3%). The conduction-band bottom is set by our DFT code's gap, so depths below it from VASP's cells would change by as much against VASP's own.", "DD-RSH-CAM's share of exact exchange comes from the electronic permittivity in r²SCAN, and wasn't made self-consistent. Fitted to the screening in the random-phase approximation on r²SCAN's bands, its inverse range is 1.40 Å⁻¹.", "The search can still miss a lower structure. In 91 settled defects of a random sample, twelve further random starting structures at each charge that they held lowered the least energy at some Fermi level by over 0.1 eV in 11, in r²SCAN's first supercell. The median of those falls was 0.4 eV (17% of the gap), and the largest 1.9 eV. Counting unstable charges too, 27 of 424 states fell by over 0.1 eV. This record's values include no such further random structures.", "At a charge of −1, the stage with random starts replaced the search's earlier state, for a gain of under 0.5 eV. That earlier state may not have gone on to any larger supercell or hybrid, where it could be the lower. ", "To scale any error here, 0.1 eV is 2.6% of this crystal's gap in HSE06. The tests and other runs of ours that the methods' notes cite mostly used earlier builds of the programs."], "on r²SCAN": ["Aligned by the mean electrostatic potential, HSE06's valence-band top lies 0.43 eV below r²SCAN's, and its conduction-band bottom 0.46 eV above r²SCAN's, whose gap is 2.99 eV with the supercell's settings. Unless it is said below, a deep level stays put while those edges move, so its depth changes by that edge's shift.", "With r²SCAN, VASP also relaxed the states that are stable or nearly so in a larger supercell, of 130 atoms whose images lie 12.8 Å apart, and corrected them likewise. That changed their energies by +0.07 eV at +3, +0.01 eV at +1, +0.02 eV at 0 with the electron trapped and +0.11 eV at −1. The results include those changes, while the structures and the relaxation that follows a capture are the first cell's. Any other charge takes the change of the nearest one that was repeated without a trapped carrier. Counting from the valence-band top, the first cell alone gave (+3/+1) unsettled at 0.15 eV; (+1/0) at 3.29 eV; (0/−1) at 3.42 eV.", "At the level (+1/0) the electron is localised on a single Ti (one with 6 O neighbours). Its energy is taken from the orbital that it fills, in the distorted cell with that orbital empty, since r²SCAN would spread it out, and moves with the conduction-band bottom from r²SCAN to HSE06.", "At a charge of +1, it has 7 O at 2.17 to 3.01 Å, where Pb had 9 O at 2.44 to 2.92 Å (of which 2 O are now 3.23 to 3.32 Å away), and lies 0.4 Å off the site. At a charge of −1, it has 5 O at 2.27 to 3.04 Å, where Pb had 9 O at 2.44 to 2.92 Å (of which 4 O are now 3.01 to 3.35 Å away), and lies 0.3 Å off the site. At a charge of +3, it has 7 O at 2.20 to 3.04 Å, where Pb had 9 O at 2.44 to 2.92 Å (of which 2 O are now 3.15 to 3.19 Å away), and lies 0.3 Å off the site, and one O atom has moved 1.4 Å off its site, and two O have formed a bond of 1.49 Å. At a charge of 0 the defect has the localised electron. 85% of its orbital is on one Ti. The Ti's 6 bonds to O, of 1.85 to 2.15 Å, lengthen by between 0.00 and 0.13 Å.", "These energies put the crystal 31 meV per atom above its competing phases of other formulas, so it is taken as level with them, which narrows the chemical potentials' range or fixes them.", "At a charge of 0 the defect can capture a hole from the valence-band top, which frees 3.31 eV. The atoms then move, by 3.6 amu^½ Å in mass-weighted distance, and give 0.76 eV to phonons, so the emission peaks at 2.55 eV. Of that relaxation, 0.30 eV is the correction for the cell's size, mostly for the ions' polarisation beyond it. The motion and its forces are only those within the cell. By the forces that set off that motion, the phonons' mean energy is 77 meV. That makes the band 0.57 eV wide at half its height in the cold, and 0.60 eV at 300 K. The two states' parabolas cross 2.2 eV up, which is the classical barrier to capture without light. Any error in HSE06's gap passes into these energies. Stiff modes rule the phonons' mean energy, and far softer ones the atoms' motion, so that Huang–Rhys factor can't be trusted. In our tests of an earlier version of this method in GaN, emission peaks were 0.15 to 0.9 eV too low, or 4 to 26% of its gap.", "These further numbers aren't settled. With a calculated band mass of 2.4 free-electron masses, a hydrogen-like model would bind the electron at a charge of +2 by roughly 0.03 eV.", "At a charge of +3 a lower form was found that couldn't be counted, so its energy and levels aren't settled. By this method an electron also traps itself in the perfect crystal, by 0.39 eV, so no more than the rest of its depth binds it to the defect. A charge of +2 may be stable too, since there is only a bound on its energy.", "These numbers aren't settled, and are only for information. The charges that came out stable are +3, +1, 0 and −1. With the Fermi level at the valence-band top, the formation energy came out at −2.12 eV at a charge of +3. Counted from the valence-band top, the runs put the level (+3/+1) at 0.12 eV.", "O₂ is taken as no richer than at 1000 K and 1 bar, and all else is at 0 K. With the Fermi level less than 1.89 eV above the valence-band top its energy is below zero, so it would form until it had pushed the Fermi level back.", "By this method, the last electron at a charge of −1 is bound hardly more deeply, if at all, than one that traps itself in the perfect crystal, which gains 0.39 eV with its self-interaction avoided. So it may belong or pass to the host, and that charge may not be stable. The charge 0 is stable by only 0.10 eV, which is within this method's error, so it may not be stable at all. In such a compound of Pb and Ti, HSE06's gap may be too wide as well as too narrow, and the levels' depths err with it. The edges' error also passes into the formation energies of charged states, and of those with a shallow or localised carrier.", "At a charge of +3, some of the holes are in a bond between the host's own O atoms. In r²SCAN the lowest such bond that we found in the perfect crystal, calculated likewise, has its own level (+2/0) 0.07 eV above the valence-band top.", "The chemical potentials rest on energies at 0 K in r²SCAN, by our DFT code, of the elements, the host and any competing phases, each relaxed within its symmetry and searched for lower magnetic states in small cells. Those phases were picked from lists of known and predicted crystals by earlier calculations and learned potentials' estimates, so one may have been missed. Unmeasured cells that seem to be only the host with a little of the guest weren't counted.", "Between the charges +3 and +1 this Bi's Bader charge changes by only 0.04 e, so the carriers that make that difference probably lie mostly on the host's atoms."], "on HSE06": ["Our DFT code then relaxed the perfect cell and four of the defect's structures in HSE06, on the same lattice. The perfect cell's atoms moved by up to 0.04 Å, which gained 0.07 eV, and the defect's structures were given the same moves beforehand. The valence-band top and the gap of 3.92 eV are HSE06's by our DFT code for the crystal's own cell, whose atoms were relaxed likewise, but on a k-mesh and with its symmetry kept. That widened the gap by 0.04 eV.", "The study in r²SCAN has these doubts. At a charge of +3 a lower form was found that couldn't be counted, so its energy and levels aren't settled. By this method an electron also traps itself in the perfect crystal, by 0.39 eV, so no more than the rest of its depth binds it to the defect. A charge of +2 may be stable too, since there is only a bound on its energy. The hybrid started only from its structures, so a level beside a charge of +3 isn't settled here either.", "At a charge of +3, some of the holes are in a bond between the host's own O atoms. In HSE06 the lowest such bond that we found in the perfect crystal, calculated likewise, has its own level (+2/0) 0.20 eV above the valence-band top. The defect's state in HSE06 lies only 0.08 eV lower than it would with such holes in such bonds far away, so they are taken as the host's, and that method counts no charge from +3 up. Whether a charge more positive than +1 is stable isn't known.", "At each structure's end our DFT code searched for a lower electronic state, with the net spin free. The atoms were held in that search, so it can miss a state that is lower only once they have moved. For the states that count it found none more than 0.03 eV lower.", "With r²SCAN, VASP also relaxed the states that are stable or nearly so in a larger supercell, of 130 atoms whose images lie 12.8 Å apart, and corrected them likewise. That changed their energies by +0.07 eV at +3, +0.01 eV at +1, +0.02 eV at 0 and +0.11 eV at −1. HSE06 wasn't run in that cell, and its energies at those charges are given the same changes. Any other charge takes the change of the nearest one that was repeated without a trapped carrier. Where its own electron is spread and not trapped, that state takes the change of the one without it.", "As the Fermi level rises through the gap, the defect's charge seems to go from +3 to +1, then 0, then −1. (+3/+1) isn't settled: at a charge of +2, its electron might trap itself in so polar a crystal, and no distortion that would trap it was calculated. Whatever that state's energy, the charges +3 and +1 cross 0.24 eV above the valence-band top and 3.68 eV below the conduction-band bottom. The charge of +1 may not be stable at all, since the state at a charge of +2 may lie lower. (+1/0) isn't settled, and came out 3.21 eV above the valence-band top and 0.71 eV below the conduction-band bottom. (0/−1) isn't settled, and came out 3.79 eV above the valence-band top and 0.13 eV below the conduction-band bottom.", "Counting from the valence-band top, the study from r²SCAN's energies, in HSE06's gap of 3.88 eV on r²SCAN's structure, has (+3/+1) unsettled at 0.12 eV; (+1/0) at 3.31 eV; (0/−1) at 3.51 eV. That study's energy at a charge of 0 isn't plain r²SCAN's, whose self-interaction tends to spread a carrier. The trapped electron's energy is taken from its orbital, as calculated in the same structure without that carrier. Not all of that study's levels are settled.", "At a charge of +1, it has 4 O at 2.16 to 2.53 Å, where Pb had 3 O at 2.40 Å, and lies 0.3 Å off the site. At a charge of 0, with one unpaired electron and 83% of the atoms' spin on one Ti, it has 4 O at 2.20 to 2.35 Å, where Pb had 3 O at 2.40 Å (of which 1 O is now 2.70 Å away), and lies 0.4 Å off the site. At a charge of +3, it has 5 O at 2.16 to 2.50 Å, where Pb had 3 O at 2.40 Å, and lies 0.3 Å off the site, and one O atom has moved 1.4 Å off its site, and two O have formed a bond of 1.45 Å. At a charge of −1, it has 3 O at 2.24 to 2.49 Å, where Pb had 3 O at 2.40 Å (of which 1 O is now 3.00 Å away), and lies 0.3 Å off the site.", "The defect's own relaxation in HSE06 gained 0.08 eV at +3, 0.04 eV at +1, 0.04 eV at 0 and 0.05 eV at −1. With self-interaction taken out, the study in r²SCAN traps an electron 0.57 eV from the conduction-band bottom, at a charge of 0. Methods can differ by half an eV or more on such a carrier, even on one structure.", "The following capture's numbers are only for information, and aren't settled, since its level isn't. At a charge of 0 the defect can capture a hole from the valence-band top, which frees 3.21 eV. The atoms then move, by 3.8 amu^½ Å in mass-weighted distance, and give 0.86 eV to phonons, so the emission peaks at 2.34 eV. Of that relaxation, 0.24 eV is the correction for the cell's size, mostly for the ions' polarisation beyond it. The motion and its forces are only those within the cell. By the forces that set off that motion, the phonons' mean energy is 77 meV, and so the Huang–Rhys factor is 11. That makes the band 0.61 eV wide at half its height in the cold, and 0.64 eV at 300 K. The two states' parabolas cross 1.6 eV up, which is the classical barrier to capture without light. Any error in HSE06's gap passes into these energies.", "In such a compound of Pb and Ti, HSE06's gap may be too wide as well as too narrow, and the levels' depths err with it."], "on DD-RSH-CAM": ["Our DFT code then relaxed the perfect cell and four of the defect's structures in DD-RSH-CAM, on the same lattice. The perfect cell's atoms moved by up to 0.06 Å, which gained 0.17 eV, and the defect's structures were given the same moves beforehand. The valence-band top and the gap of 4.42 eV are DD-RSH-CAM's by our DFT code for the crystal's own cell, whose atoms were relaxed likewise, but on a k-mesh and with its symmetry kept. That widened the gap by 0.05 eV. DD-RSH-CAM's share of exact exchange falls from 100% at short range to 16% at long range, which is the inverse of the crystal's electronic permittivity, and is half way between at 0.3 Å. Where a band edge is made of d levels whose shell isn't full, DD-RSH-CAM's gap can be far too wide: by 1 to 3 eV in the monoxides from MnO to NiO (Liu et al., 2020, J. Phys.: Condens. Matter 32, 015502). In our tests it is 0.7 eV too wide in TiO₂, whose shell is empty, and in LiCoO₂, whose cobalt has no moment, it is 6.5 eV where HSE06 gives 4.2.", "The study in r²SCAN has these doubts. At a charge of +3 a lower form was found that couldn't be counted, so its energy and levels aren't settled. By this method an electron also traps itself in the perfect crystal, by 0.39 eV, so no more than the rest of its depth binds it to the defect. A charge of +2 may be stable too, since there is only a bound on its energy. The hybrid started only from its structures, so a level beside a charge of +3 isn't settled here either.", "At a charge of +3, some of the holes are in a bond between the host's own O atoms. In DD-RSH-CAM the lowest such bond that we found in the perfect crystal, calculated likewise, has its own level (+2/0) 0.51 eV above the valence-band top. The defect's state in DD-RSH-CAM lies only 0.11 eV lower than it would with such holes in such bonds far away, so they are taken as the host's, and that method counts no charge from +3 up. Whether a charge more positive than +1 is stable isn't known.", "At each structure's end our DFT code searched for a lower electronic state, with the net spin free. The atoms were held in that search, so it can miss a state that is lower only once they have moved. For the states that count it found none more than 0.03 eV lower.", "With r²SCAN, VASP also relaxed the states that are stable or nearly so in a larger supercell, of 130 atoms whose images lie 12.8 Å apart, and corrected them likewise. That changed their energies by +0.07 eV at +3, +0.01 eV at +1, +0.02 eV at 0 and +0.11 eV at −1. DD-RSH-CAM wasn't run in that cell, and its energies at those charges are given the same changes. Any other charge takes the change of the nearest one that was repeated without a trapped carrier. Where its own electron is spread and not trapped, that state takes the change of the one without it.", "As the Fermi level rises through the gap, the defect's charge seems to go from +3 to +1, then 0. (+3/+1) isn't settled: at a charge of +2, its electron might trap itself in so polar a crystal, and no distortion that would trap it was calculated. Whatever that state's energy, the charges +3 and +1 cross 0.56 eV above the valence-band top and 3.86 eV below the conduction-band bottom. The charge of +1 may not be stable at all, since the state at a charge of +2 may lie lower. (+1/0) isn't settled, and came out 3.23 eV above the valence-band top and 1.19 eV below the conduction-band bottom. No negative state was found to be stable in the gap (though the crossing (0/−1) lies only 0.02 eV inside the conduction band).", "Counting from the valence-band top, the study from r²SCAN's energies, in HSE06's gap of 3.9 eV, has (+3/+1) unsettled at 0.12 eV; (+1/0) at 3.31 eV; (0/−1) at 3.51 eV. That puts (+1/0) 0.57 eV and (0/−1) 0.37 eV below HSE06's conduction-band bottom. That study's energy at a charge of 0 isn't plain r²SCAN's, whose self-interaction tends to spread a carrier. The trapped electron's energy is taken from its orbital, as calculated in the same structure without that carrier. Not all of that study's levels are settled.", "At a charge of +1, it has 4 O at 2.14 to 2.56 Å, where Pb had 3 O at 2.38 Å, and lies 0.3 Å off the site. At a charge of 0, with one unpaired electron and 85% of the atoms' spin on one Ti, it has 4 O at 2.17 to 2.34 Å, where Pb had 3 O at 2.38 Å (of which 1 O is now 2.70 Å away), and lies 0.5 Å off the site. At a charge of +3, it has 5 O at 2.14 to 2.56 Å, where Pb had 3 O at 2.38 Å, and one O atom has moved 1.4 Å off its site, and two O have formed a bond of 1.44 Å.", "At a charge of −1 it can rearrange, but the best such structure that was found misses being stable by 0.02 eV where it comes nearest: it has 3 O at 2.22 to 2.47 Å, where Pb had 3 O at 2.38 Å (of which 1 O is now 2.99 Å away), and lies 0.3 Å off the site.", "The defect's own relaxation in DD-RSH-CAM gained 0.17 eV at +3, 0.06 eV at +1, 0.09 eV at 0 and 0.10 eV at −1. With self-interaction taken out, the study in r²SCAN traps an electron 0.57 eV from the conduction-band bottom, at a charge of 0. Methods can differ by half an eV or more on such a carrier, even on one structure.", "The following capture's numbers are only for information, and aren't settled, since its level isn't. At a charge of 0 the defect can capture a hole from the valence-band top, which frees 3.23 eV. The atoms then move, by 4.3 amu^½ Å in mass-weighted distance, and give 1.01 eV to phonons, so the emission peaks at 2.22 eV. Of that relaxation, 0.24 eV is the correction for the cell's size, mostly for the ions' polarisation beyond it. The motion and its forces are only those within the cell. By the forces that set off that motion, the phonons' mean energy is 78 meV, and so the Huang–Rhys factor is 13. That makes the band 0.66 eV wide at half its height in the cold, and 0.69 eV at 300 K. The two states' parabolas cross 1.2 eV up, which is the classical barrier to capture without light. Any error in DD-RSH-CAM's gap passes into these energies."]}, "run_times": ["HSE06 single point, with a search for lower states, in our DFT code, 2 runs (60 atoms): 232 to 294 s each on 8 vCPUs (AMD EPYC, Intel Xeon).", "HSE06 relaxation, with a search for lower states, in our DFT code, 5 runs (60 atoms): 218 to 1,625 s each on 8 vCPUs (AMD EPYC, Intel Xeon).", "HSE06 band edges of the host in our DFT code (10 atoms): 26 s on 16 vCPUs (AMD EPYC).", "HSE06 relaxation of the host's own cell in our DFT code (10 atoms): 149 s on 8 vCPUs (Intel Xeon).", "HSE06 band edges of the host in our DFT code (10 atoms): 80 s on 8 vCPUs (Intel Xeon).", "DD-RSH-CAM single point, with a search for lower states, in our DFT code, 2 runs (60 atoms): 193 to 562 s each on 8 vCPUs (AMD EPYC, Intel Xeon).", "DD-RSH-CAM relaxation, with a search for lower states, in our DFT code, 5 runs (60 atoms): 348 to 1,519 s each on 8 vCPUs (AMD EPYC, Intel Xeon).", "DD-RSH-CAM band edges of the host in our DFT code (10 atoms): 46 s on 16 vCPUs (AMD EPYC).", "DD-RSH-CAM relaxation of the host's own cell in our DFT code (10 atoms): 126 s on 8 vCPUs (AMD EPYC).", "DD-RSH-CAM band edges of the host in our DFT code (10 atoms): 94 s on 8 vCPUs (AMD EPYC).", "HSE06 single point of a reference in our DFT code, 2 runs (1 to 2 atoms): 18 to 30 s each on 8 vCPUs (AMD EPYC).", "r²SCAN single point, with a search for lower states, in our DFT code, 5 runs (60 atoms): 42 to 131 s each on 8 vCPUs (AMD EPYC, Intel Xeon).", "r²SCAN single point of a reference in our DFT code, 2 runs (1 to 2 atoms): 4 to 5 s each on 8 vCPUs (AMD EPYC)."]}